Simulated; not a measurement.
{"title": "On fluorinated β-Ga₂O₃(010), with 11.6 F per nm², one Ga atom takes 2 acnac in exchange for the surface's halide", "sort": "ligand exchange", "process": "A model of a step in thermal atomic layer etching. Materials and reagents are varied systematically, so this pair needn't be a known or workable etch.", "surface": "fluorinated β-Ga₂O₃(010), with 11.6 F per nm². The reacting atom is one of the top Ga atoms, chosen for its bonds to F. It starts with 3 F and 2 O as neighbours, of which no F is terminal.", "notation": "Each energy is that of its equation's right side less the left, so it's negative where energy is released. What isn't in square brackets is a gas. acnac is 4-iminopent-2-en-2-olate.", "series": [{"series": "On fluorides and fluorinated surfaces, a metal atom takes 2 acnac in exchange for the surface's halide", "what_changes": "the surface", "here": "fluorinated β-Ga₂O₃(010), with 11.6 F per nm²"}, {"series": "On fluorinated β-Ga₂O₃(010), with 11.6 F per nm², one Ga atom takes 2 of an anionic ligand in exchange for the surface's halide", "what_changes": "the ligand", "here": "acnac"}, {"series": "On fluorinated β-Ga₂O₃(010), with 11.6 F per nm², one Ga atom takes one acnac after another", "what_changes": "their number", "here": 2}], "method": {"slab": "The slab was cut from the bulk crystal, with 6 planes, of which the lowest 2 are held. Some of the top layer's O were each exchanged for two F, at places that were sought with the learned potential PET-MAD and ranked in r²SCAN+rVV10. Its back has the same ending, which is held too. For this record DFT relaxed all but the 48 held atoms of the slab's 136 (Ga₄₈O₅₆F₃₂), in a periodic cell of 11.59 by 12.21 Å at 104° (1.37 nm²) that is 30 Å high.", "dft": "Plane-wave PAW DFT in our DFT code, with a cutoff of 570 eV (around which the plane waves fade out), the Γ point alone, Gaussian smearing of 0.02 eV and a dipole correction. Each gas is one molecule in a box, at the same cutoff. Structures were converged on r²SCAN+rVV10's own forces, to 0.03 eV/Å unless a doubt says otherwise, by our optimiser, in which a learned potential only chooses the next point. Each energy is then a single point with a search for lower electronic states, magnetic ones included. The values in HSE06-D3(BJ), rev-vdW-DF2, RPBE and ωB97M-V are such single points on r²SCAN+rVV10's structures, and not those methods' own minima or saddles. RPBE has no dispersion term, so can put a state that dispersion binds, as it does a large adsorbed molecule, far too high.", "search": "Each changed surface was searched with the potential PET-MAD-S 1.6, learned from r²SCAN without spin, with D3(BJ) added, in 144 to 624 relaxations from random starts, short hot dynamics, ligands placed anew and hops of anions. Only forms in which every ligand is whole and bonded to the reacting atom, and no other metal atom has moved by over 1.6 Å, were counted. Those counts include a deeper search, from new starts and with more moves of anions, for the surface with 2 acnac on its Ga atom and 2 F fewer and the surface without its Ga atom and 3 F. The vacancy was also searched without the limit on moves. Molecules' shapes and spins were searched with the learned potential OrbMol-v2. DFT relaxed the lowest one or few of each, and its own lowest is given. A lower form may exist."}, "known_errors": ["This sort missed our check against the temperatures at which chlorosilanes and TiCl₄ begin to etch fluoride powders, which tests only an order. Over 17 cases, the energy of an atom's whole removal from one flat face in r²SCAN+rVV10 put 28 of 38 like pairs (74%) in the measured order, where the mark was 75% and chance gives 50%. Those cases rest on seven slabs, and no other ligand or sort of surface was tested.", "A search with twice the effort and another seed led DFT to a form of one of the changed surfaces over 0.1 eV lower in 11 of 46 repeated cases (by up to 1.33 eV). Those repeats were made without any deeper search. On halides, slabs with 1.5 to 2.1 times the atoms changed 12 cases' energies by 0.076 eV on average (2.1% of their mean size), and by at most 0.22. VASP, on the same structures and where it found the same total moments, changed 26 cases' energies by 0.035 eV on average (1.3% of their mean size), and by at most 0.18. A finer k-mesh changed 24 cases' energies by 0.007 eV on average (0.2% of their mean size), and by at most 0.08.", "With two or more ligands on the atom, one search alone can miss a far lower form. ", "Molecules and crystals passed our check of the changes between like cases, against measured or tabulated enthalpies, which include the vibrations that these energies lack. r²SCAN+rVV10's mean errors, with their shares of the enthalpies' mean size, were 0.17 eV (5%) for 19 sublimations of halides, 0.10 eV (9%) for 13 gaseous dimers and adducts, 0.31 eV (33%) for 9 gas reactions that each exchange two to four F for Cl (half of it from InF₃ alone) and 0.33 eV (35%) for 4 reactions that form gaseous acetylacetonates. In the first two groups its values mostly lie above the enthalpies. On r²SCAN+rVV10's structures the four shares were 4, 8, 50 and 52% in HSE06-D3(BJ); 11, 10, 39 and 46% in rev-vdW-DF2; 43, 42, 41 and 53% in RPBE; 4, 5, 35 and 24% in ωB97M-V.", "Energies are electronic ones, extrapolated to no smearing, with no zero-point, thermal or entropy terms and no spin–orbit coupling. They hold for this slab and coverage, and the slab's size wasn't varied for this case.", "These are differences between minima. No barrier was calculated, nor any decomposition of the ligands, and each gas is the one written molecule, though some would condense or form larger ones."], "values": [{"quantity": "energy to take up the last ligand from its acid", "definition": "[the surface with 1 acnac on its Ga atom and 1 F fewer] + Hacnac → [the surface with 2 acnac on its Ga atom and 2 F fewer] + HF", "eV": {"r²SCAN+rVV10": -0.34, "HSE06-D3(BJ)": -0.38, "rev-vdW-DF2": -0.21, "RPBE": 0.92, "ωB97M-V": -0.48}, "agreement": "The 4 methods with dispersion agree on the sign, and span 0.27 eV, or 79% of r²SCAN+rVV10's value. RPBE, without dispersion, has the opposite sign to r²SCAN+rVV10."}, {"quantity": "energy for the atom to leave with its ligands", "definition": "[the surface with 2 acnac on its Ga atom and 2 F fewer] → [the surface without its Ga atom and 3 F] + GaF(acnac)₂", "eV": {"r²SCAN+rVV10": 5.44, "HSE06-D3(BJ)": 4.96, "rev-vdW-DF2": 4.39, "RPBE": 1.08, "ωB97M-V": 5.56}, "agreement": "The 4 methods with dispersion agree on the sign, and span 1.17 eV, or 22% of r²SCAN+rVV10's value. RPBE, without dispersion, has the same sign as r²SCAN+rVV10."}, {"quantity": "energy for the atom to leave as its plain halide", "definition": "[the starting surface] → [the surface without its Ga atom and 3 F] + GaF₃", "eV": {"r²SCAN+rVV10": 4.97, "HSE06-D3(BJ)": 4.35, "rev-vdW-DF2": 3.98, "RPBE": 2.21, "ωB97M-V": 4.9}, "agreement": "The 4 methods with dispersion agree on the sign, and span 0.99 eV, or 20% of r²SCAN+rVV10's value. RPBE, without dispersion, has the same sign as r²SCAN+rVV10."}, {"quantity": "energy of the whole removal from this site", "definition": "[the starting surface] + 2 Hacnac → [the surface without its Ga atom and 3 F] + GaF(acnac)₂ + 2 HF", "eV": {"r²SCAN+rVV10": 3.75, "HSE06-D3(BJ)": 3.17, "rev-vdW-DF2": 3.02, "RPBE": 1.7, "ωB97M-V": 3.68}, "agreement": "The 4 methods with dispersion agree on the sign, and span 0.73 eV, or 19% of r²SCAN+rVV10's value. RPBE, without dispersion, has the same sign as r²SCAN+rVV10."}, {"quantity": "energy of the vacancy's healing", "definition": "[the surface without its Ga atom and 3 F] → [the surface without its Ga atom and 3 F, with its other metal atoms free to change sites]", "eV": {"r²SCAN+rVV10": -1.22, "HSE06-D3(BJ)": -1.05, "rev-vdW-DF2": -0.94, "RPBE": -0.64, "ωB97M-V": -1.12}, "agreement": "The 4 methods with dispersion agree on the sign, and span 0.28 eV, or 23% of r²SCAN+rVV10's value. RPBE, without dispersion, has the same sign as r²SCAN+rVV10."}], "notes": ["In the search for the surface with 2 acnac on its Ga atom and 2 F fewer, the learned potential met a form 0.89 eV below its own lowest, in which a ligand was no longer bonded to the reacting atom, and which DFT didn't calculate. That form was passed over, so the state may be metastable.", "The energies of leaving and removal are to the vacancy at the atom's own site. Adding the energy of healing gives them once its neighbours have moved."], "states": {"about": "All of these are r²SCAN+rVV10's, unless a key names another method. An atom's number is its place in the cell, and a bonded neighbour is any atom within about 1.3 times the sum of the covalent radii. A slab's gap and edges are those of the whole thin slab at its k-points, surface states and underside included, so they aren't the material's own. Where a molecule has no bound empty level, its LUMO is a state of its box. The dipole is the whole cell's, and is positive where its positive end is on top. Numbers differ from state to state. Positions are those of the reacting atom, its ligands and their bonded neighbours, or of the atoms around a vacancy, with the vacuum along +z.", "each": [{"state": "the starting surface", "formula": "Ga₄₈O₅₆F₃₂", "bonded_neighbours_Å": {"Ga125": "O102 1.85, O116 1.87, F109 1.93, F131 1.94, F129 1.98"}, "bonds_that_tie_it_to_the_surface_Å": {"Ga125": [1.85, 1.87, 1.93, 1.94, 1.98]}, "bader_charges_e": {"Ga125": 2.11}, "gap_eV": {"r²SCAN+rVV10": 3.34, "HSE06-D3(BJ)": 4.58}, "band_edges_from_the_vacuum_eV": {"r²SCAN+rVV10": {"highest_filled": -8.92, "lowest_empty": -5.59}, "HSE06-D3(BJ)": {"highest_filled": -9.83, "lowest_empty": -5.24}}, "dipole_e_Å": 0.0, "positions_Å": "O102 4.33 -0.01 13.62; F109 5.69 2.14 14.81; O116 2.88 2.11 14.84; Ga125 4.26 0.91 15.23; F129 5.79 0.00 16.08; F131 2.89 0.00 16.27"}, {"state": "the surface with 1 acnac on its Ga atom and 1 F fewer", "formula": "Ga₄₈C₅H₈NO₅₇F₃₁", "other_starts_relaxed_by_dft_lie_higher_by_eV": [0.0, 0.04, 0.04], "bonded_neighbours_Å": {"Ga125": "O116 1.84, O102 1.85, O136 1.89, F109 2.01, F130 2.02"}, "bonds_that_tie_it_to_the_surface_Å": {"Ga125": [1.84, 1.85, 2.01, 2.02]}, "ligands'_bonds_to_metal_atoms_Å": ["acnac: O136–Ga125 1.89, N142–Ga126 1.92"], "rise_from_its_starting_place_Å": 0.01, "bader_charges_e": {"Ga125": 2.05, "O136": -1.23, "N142": -1.35, "sum over the ligands": -0.44}, "gap_eV": {"r²SCAN+rVV10": 2.29, "HSE06-D3(BJ)": 3.13}, "dipole_e_Å": 1.02}, {"state": "the surface with 2 acnac on its Ga atom and 2 F fewer", "formula": "Ga₄₈C₁₀H₁₆N₂O₅₈F₃₀", "other_starts_relaxed_by_dft_lie_higher_by_eV": [0.0, 0.22, 0.22], "bonded_neighbours_Å": {"Ga124": "O102 1.85, O115 1.86, O150 1.93, O135 2.06, F128 2.00"}, "bonds_that_tie_it_to_the_surface_Å": {"Ga124": [1.85, 1.86, 2.0]}, "ligands'_bonds_to_metal_atoms_Å": ["acnac: O135–Ga124 2.06, O135–Ga126 2.05, N141–Ga126 1.94", "acnac: O150–Ga124 1.93, O150–Ga125 2.31, N156–Ga125 1.95"], "rise_from_its_starting_place_Å": 0.05, "bader_charges_e": {"Ga124": 2.03, "O135": -1.25, "N141": -1.31, "O150": -1.25, "N156": -1.33, "sum over the ligands": -1.01}, "gap_eV": {"r²SCAN+rVV10": 2.47, "HSE06-D3(BJ)": 3.33}, "band_edges_from_the_vacuum_eV": {"r²SCAN+rVV10": {"highest_filled": -5.68, "lowest_empty": -3.21}, "HSE06-D3(BJ)": {"highest_filled": -6.17, "lowest_empty": -2.84}}, "dipole_e_Å": 1.73, "positions_Å": "O102 4.31 0.05 13.69; O115 2.83 2.18 14.89; Ga124 4.23 1.01 15.28; Ga125 7.36 -1.02 15.41; Ga126 1.51 -1.02 15.43; F128 5.65 2.29 14.67; O135 2.83 0.12 16.49; C136 2.52 0.51 17.73; C137 3.14 1.77 18.23; C138 1.71 -0.21 18.56; C139 1.15 -1.48 18.29; C140 0.61 -2.28 19.43; N141 1.10 -1.95 17.09; H142 4.16 1.56 18.56; H143 3.17 2.55 17.47; H144 2.59 2.14 19.09; H145 1.56 0.20 19.55; H146 -0.28 -1.79 19.82; H147 0.35 -3.29 19.12; H148 1.34 -2.33 20.25; H149 0.79 -2.91 17.00; O150 5.75 0.38 16.30; C151 6.22 0.94 17.42; C152 6.29 2.42 17.51; C153 6.70 0.15 18.42; C154 6.93 -1.25 18.31; C155 7.09 -2.05 19.57; N156 7.05 -1.83 17.16; H157 5.44 2.94 17.08; H158 6.42 2.74 18.55; H159 7.18 2.73 16.96; H160 6.99 0.64 19.35; H161 6.17 -2.02 20.15; H162 7.35 -3.08 19.36; H163 7.87 -1.60 20.19; H164 7.27 -2.83 17.19"}, {"state": "Hacnac", "formula": "C₅H₉NO", "bonded_neighbours_Å": {"H1": "N8 1.02"}, "bader_charges_e": {"H1": 0.51, "O2": -1.21, "N8": -1.28}}, {"state": "HF", "formula": "HF", "bonded_neighbours_Å": {"H1": "F2 0.92"}, "bader_charges_e": {"H1": 0.72, "F2": -0.72}}, {"state": "the surface without its Ga atom and 3 F", "formula": "Ga₄₇O₅₆F₂₉", "other_starts_relaxed_by_dft_lie_higher_by_eV": [0.31], "bonded_neighbours_Å": {"Ga125": "F129 1.74, O103 1.90, O102 1.94, O115 1.96, O113 2.07", "O115": "Ga117 1.78, Ga99 1.89, Ga125 1.96", "O102": "Ga81 1.84, Ga98 1.87, Ga125 1.94", "Ga117": "F131 1.72, F110 1.94, O115 1.78, O90 1.88", "F129": "Ga125 1.74", "F127": "Ga124 1.72", "Ga97": "O112 1.91, O101 1.92, O85 1.93, O105 2.07, O73 2.13, F110 1.94", "Ga124": "F127 1.72, F109 1.87, O114 1.83, O101 1.87"}, "gap_eV": {"r²SCAN+rVV10": 3.19, "HSE06-D3(BJ)": 4.46}, "dipole_e_Å": -0.48, "positions_Å": "Ga97 4.27 13.74 13.60; O102 1.35 11.76 13.66; O115 -0.17 13.72 14.86; Ga117 1.11 14.94 15.05; Ga124 4.48 10.82 15.21; Ga125 -0.06 11.77 14.98; F127 4.19 11.77 16.62; F129 -0.16 11.69 16.72"}, {"state": "GaF(acnac)₂", "formula": "GaC₁₀H₁₆N₂O₂F", "bonded_neighbours_Å": {"Ga1": "F2 1.77, N9 1.92, N24 1.92, O18 2.00, O3 2.00"}, "bader_charges_e": {"Ga1": 1.99, "F2": -0.77, "O3": -1.25, "N9": -1.32, "O18": -1.25, "N24": -1.32}, "homo_lumo_gap_eV": {"r²SCAN+rVV10": 3.53, "HSE06-D3(BJ)": 4.32}, "positions_Å": "Ga1 11.23 10.63 9.21; F2 11.53 11.39 10.79; O3 11.36 8.74 9.87; C4 12.39 7.99 9.83; C5 12.31 6.73 10.64; C6 13.53 8.25 9.07; C7 13.70 9.37 8.25; C8 14.95 9.50 7.43; N9 12.80 10.34 8.15; H10 12.18 7.00 11.69; H11 11.42 6.17 10.35; H12 13.19 6.10 10.53; H13 14.34 7.53 9.10; H14 14.70 9.49 6.37; H15 15.45 10.44 7.64; H16 15.65 8.68 7.63; H17 13.07 11.09 7.52; O18 11.04 12.34 8.20; C19 9.95 12.93 7.90; C20 10.09 14.34 7.39; C21 8.68 12.36 8.01; C22 8.44 11.05 8.44; C23 7.02 10.54 8.47; N24 9.39 10.23 8.85; H25 10.75 14.34 6.53; H26 9.13 14.78 7.11; H27 10.56 14.95 8.16; H28 7.83 12.95 7.71; H29 6.34 11.22 7.97; H30 6.96 9.56 7.99; H31 6.69 10.43 9.51; H32 9.06 9.32 9.14"}, {"state": "GaF₃", "formula": "GaF₃", "bonded_neighbours_Å": {"Ga1": "F4 1.72, F2 1.72, F3 1.72"}, "bader_charges_e": {"Ga1": 2.07, "F4": -0.69}}, {"state": "the surface without its Ga atom and 3 F, with its other metal atoms free to change sites", "formula": "Ga₄₇O₅₆F₂₉", "other_starts_relaxed_by_dft_lie_higher_by_eV": [0.27, 0.5], "bonded_neighbours_Å": {"Ga124": "O112 1.88, O114 1.89, O102 1.91, O103 1.95, F127 1.94", "O114": "Ga116 1.81, Ga124 1.89, Ga99 1.94", "O102": "Ga81 1.82, Ga98 1.89, Ga124 1.91", "Ga116": "F130 1.72, F126 1.92, O114 1.81, O90 1.85", "F127": "Ga125 1.87, Ga124 1.94", "Ga97": "O85 1.89, O111 1.89, O101 1.93, O105 2.02, O73 2.20, F126 1.94", "Ga98": "O86 1.87, O112 1.88, O102 1.89, O107 1.96, O74 1.98", "Ga125": "F128 1.86, F127 1.87, F110 1.90, F109 1.90, O103 2.02, O104 2.03"}, "gap_eV": {"r²SCAN+rVV10": 3.37, "HSE06-D3(BJ)": 4.61}, "dipole_e_Å": -0.31}]}, "run_times": ["r²SCAN+rVV10 relaxation in our DFT code, with the learned potential PET-MAD choosing the steps, 15 runs (132 to 164 atoms): 33 to 430 s each on 16 vCPUs (AMD EPYC, Intel Xeon).", "r²SCAN+rVV10 single point in our DFT code, with a search for lower electronic states, 15 runs (132 to 164 atoms): 56 to 461 s each on 16 vCPUs (AMD EPYC, Intel Xeon).", "search for low forms with the learned potential PET-MAD and D3(BJ), 5 runs (132 to 164 atoms): 2,077 to 3,575 s each on 16 vCPUs (AMD EPYC, Intel Xeon).", "search for low forms with the learned potential PET-MAD and D3(BJ), 3 runs (132 to 136 atoms): 1,759 to 1,982 s each on 32 vCPUs (AMD EPYC, Intel Xeon).", "rev-vdW-DF2 single point in our DFT code, with a search for lower electronic states, 5 runs (132 to 164 atoms): 44 to 120 s each on 16 vCPUs (AMD EPYC, Intel Xeon).", "RPBE single point in our DFT code, with a search for lower electronic states, 5 runs (132 to 164 atoms): 32 to 166 s each on 16 vCPUs (AMD EPYC, Intel Xeon).", "HSE06-D3(BJ) single point in our DFT code, with a search for lower electronic states, 3 runs (132 to 136 atoms): 14 to 20 s each on one H200.", "ωB97M-V single point in our DFT code, with a search for lower electronic states, 3 runs (132 to 136 atoms): 28 to 46 s each on one H200.", "HSE06-D3(BJ) single point in our DFT code, with a search for lower electronic states, 2 runs (150 to 164 atoms): 19 to 20 s each on one H100.", "ωB97M-V single point in our DFT code, with a search for lower electronic states, 2 runs (150 to 164 atoms): 41 to 46 s each on one H100.", "search for a molecule's low forms with the learned potential OrbMol-v2, 4 runs (2 to 32 atoms): 16 to 345 s each on 8 vCPUs (AMD EPYC, Intel Xeon).", "r²SCAN+rVV10 relaxation of a molecule in our DFT code, with the learned potential OrbMol-v2 choosing the steps, 4 runs (2 to 32 atoms): 12 to 100 s each on 16 vCPUs (AMD EPYC).", "r²SCAN+rVV10 single point of a molecule in our DFT code, with a search for lower electronic states, 3 runs (2 to 16 atoms): 29 to 53 s each on 8 vCPUs (AMD EPYC).", "rev-vdW-DF2 single point of a molecule in our DFT code, with a search for lower electronic states, 3 runs (2 to 16 atoms): 18 to 33 s each on 8 vCPUs (AMD EPYC).", "RPBE single point of a molecule in our DFT code, with a search for lower electronic states, 3 runs (2 to 16 atoms): 9 to 18 s each on 8 vCPUs (AMD EPYC).", "HSE06-D3(BJ) single point of a molecule in our DFT code, with a search for lower electronic states (16 atoms): 19 s on one H200.", "ωB97M-V single point of a molecule in our DFT code, with a search for lower electronic states (16 atoms): 20 s on one H200.", "HSE06-D3(BJ) single point of a molecule in our DFT code, with a search for lower electronic states, 2 runs (2 to 4 atoms): 19 to 23 s each on 8 vCPUs (AMD EPYC).", "ωB97M-V single point of a molecule in our DFT code, with a search for lower electronic states, 2 runs (2 to 4 atoms): 61 to 66 s each on 8 vCPUs (AMD EPYC).", "r²SCAN+rVV10 single point of a molecule in our DFT code, with a search for lower electronic states (32 atoms): 174 s on 16 vCPUs (Intel Xeon).", "rev-vdW-DF2 single point of a molecule in our DFT code, with a search for lower electronic states (32 atoms): 60 s on 16 vCPUs (Intel Xeon).", "RPBE single point of a molecule in our DFT code, with a search for lower electronic states (32 atoms): 63 s on 16 vCPUs (Intel Xeon).", "HSE06-D3(BJ) single point of a molecule in our DFT code, with a search for lower electronic states (32 atoms): 14 s on one H100.", "ωB97M-V single point of a molecule in our DFT code, with a search for lower electronic states (32 atoms): 32 s on one H100."]}